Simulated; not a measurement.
{"formula": "Tb3Mn2C6", "space_group": "P6_3/m", "property": "magnetic ground state among collinear orders", "method": {"name": "r²SCAN", "program": "our DFT code", "known_error": "On metals of V to Ni other than oxides and halides in our tests, it told rightly whether a magnet has a net moment or is an antiferromagnet in 82 of 96, made strong magnets' net moments 14% too large on average, and gave moments to 13 of 22 that have no magnetic order. Its competing phases and elements may have used one too. Put on one zero, their energies agreed within 0.13 meV per atom in nine of ten, but about one magnetic run in fifty ended in another state."}, "notes": ["The moments are spins alone, and a site's is that within a sphere whose radius is about 0.4 of its atom's shortest bond.", "A label such as Mn1 counts that element's sites, in the structure's order.", "Moments that are too large can reverse the polarisation's sign, as they do in iron.", "Tb is calculated as trivalent, with its 4f electrons held in the core, so their moment and levels are left out. Its PAW file is pslibrary's, regenerated with an added f projector that was set by agreement with VASP.", "In our tests r²SCAN made most magnetic metals' net moments too large, a few by over half. A weak moment can be several times too large, and even a large one may not be real."], "caution": "Some of these results are doubtful; see the notes after them.", "values": {"magnetic_order_without_4f_moments": "ferromagnetic", "kind_of_order_is_decided_in_this_method": true, "net_moment_without_4f_moments_μB_per_formula_unit": 2.91, "magnetisation_without_4f_moments_T": 0.24, "site_moments_without_4f_moments_μB": {"Tb": -0.04, "Mn1": 2.34, "Mn2": 1.2, "C1": -0.05, "C2": -0.04}, "spin_polarisation_at_fermi_level_percent_without_4f_moments": -1, "list_of_orders": [{"order": "parallel spins", "energy_meV_per_magnetic_atom": 0}, {"order": "spins opposed in none of the Mn1–Mn1 pairs at 2.50 Å, 1/3 of the Mn1–Mn2 pairs at 4.85 Å and 2/3 of the Mn2–Mn2 pairs at 5.31 Å", "energy_meV_per_magnetic_atom": 79}, {"order": "spins opposed in none of the Mn1–Mn1 pairs at 2.50 Å, 1/3 of the Mn1–Mn2 pairs at 4.85 Å and 1/3 of the Mn2–Mn2 pairs at 5.31 Å", "energy_meV_per_magnetic_atom": 80}, {"order": "spins opposed in all of the Mn1–Mn1 pairs at 2.50 Å, half of the Mn1–Mn2 pairs at 4.85 Å and none of the Mn2–Mn2 pairs at 5.31 Å", "energy_meV_per_magnetic_atom": 120}]}, "structure": {"cell": {"a": 8.113, "c": 5}, "sites": [["Tb", "6h", 0.3802, 0.0643, 0.25], ["Mn", "2b", 0, 0, 0], ["Mn", "2c", "1/3", "2/3", 0.25], ["C", "6h", 0.035, 0.8063, 0.25], ["C", "6h", 0.1367, 0.7147, 0.25]], "relaxed_in": "r²SCAN", "starting_structure": "a calculated one from the Materials Project"}, "ground_state": {"method": "r²SCAN", "program": "our DFT code", "energy_above_hull_meV_per_atom": 13}, "notes_on_the_results": {"notes": ["By their coarse meshes of k-points, the list's energies can be several meV off.", "The polarisation is averaged over about 0.1 eV, and is negative since it favours the minority spin.", "This is the lowest state found from 17 collinear starts. The list's distances and energies, per Mn, are from rougher runs with fewer k-points, on the structure relaxed from parallel spins. With the two compared states relaxed and with the full k-points, the best other state (spins opposed in half of the Mn1–Mn1 pairs at 2.50 Å, 1/4 of Mn1–Mn2 at 4.85 Å and half of Mn2–Mn2 at 5.31 Å) lies 70 meV per Mn higher. The list leaves out further states, from +83 up."]}}